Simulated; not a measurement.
{"formula": "Mg2GeS4", "space_group": "Pnma", "property": "point defect", "of": {"defect": "Al on Mg's site", "site": ["Mg", "4a", 0, 0, 0]}, "method": {"name": "r²SCAN supercell at one k-point, searched from several starting structures in PBEsol, corrected for its size, and set against HSE06's band edges", "program": "VASP 6.6.1, with our DFT code for the band edges and the permittivity, and pydefect 0.10.1 for the correction", "known_error": "Twenty donors' levels were 0.15 eV from measured ones on average, but the seven deeper than 0.1 eV were 0.4 off and the worst 1.4; formation energies were 0.5 eV off for Schottky and Frenkel pairs, nearly all in halides, and a like calculation of neutral oxygen vacancies was 0.8 eV off."}, "notes": ["The remaining notes are on the crystal's structure and ground state.", "The gap in r²SCAN is typically 20 to 30% too narrow, by our tests."], "caution": "Some of these results are doubtful; see the notes after them.", "values": {"host_band_gap_eV": 3.5, "stable_charges": null, "transition_levels": [{"charges": "+1/0", "above_valence_band_eV": null, "below_conduction_band_eV": null}, {"charges": "0/-1", "above_valence_band_eV": null, "below_conduction_band_eV": null}], "formation_energy_with_fermi_level_at_valence_band_top_eV": {"+1": -1.52, "0": null, "-1": 4.32}, "formation_energy_with_fermi_level_in_mid_gap_eV": null, "growth_for_these_energies": {"favours_the_defect": "most", "chemical_potentials_from_elements_at_0_K_eV": {"Al": -2.26, "Mg": -2.88}, "in_equilibrium_with": ["elemental Ge", "solid GeS₂ from the Materials Project", "solid MgAl₂S₄ from the Materials Project"]}, "unpaired_electrons": {"+1": 0, "0": 1, "-1": 0}}, "structure": {"cell": {"a": 12.83, "b": 7.463, "c": 6.024}, "sites": [["Mg", "4a", 0, 0, 0], ["Mg", "4c", 0.2307, 0.25, 0.4957], ["Ge", "4c", 0.4107, 0.25, 0.913], ["S", "4c", 0.0685, 0.25, 0.744], ["S", "4c", 0.4075, 0.25, 0.2763], ["S", "8d", 0.167, 0.5179, 0.2492]], "relaxed_in": "r²SCAN", "starting_structure": "a calculated one from the Materials Project"}, "ground_state": {"method": "r²SCAN", "program": "our DFT code", "energy_above_hull_meV_per_atom": 0, "magnetic_order": "none"}, "notes_on_the_results": {"notes": ["Charges from +1 to −1 were calculated, in a supercell of 56 atoms whose images lie 9.6 Å apart. There, at one mean-value k-point, away from Γ, VASP relaxed 13 defect structures with PBEsol, and then, with r²SCAN, the best at each charge that the defect held. A relaxation stops, often at its first step in the second functional, once it is predicted to gain under 4 meV more in the first or 8 meV in the second, and that gain is counted. One that runs out of steps may have up to 50 meV left. The size correction (after Kumagai and Oba) uses a static permittivity of 8.8 to 10.0 by axis. Of two sites it is on the one that is lowest at a charge of +1, by 0.27 eV in PBEsol. Its other charges were started only there, and on another site its levels may differ.", "Aligned by the mean electrostatic potential, HSE06's valence-band top lies 0.46 eV below r²SCAN's, and its conduction-band bottom 0.24 eV above r²SCAN's, whose gap is 2.80 eV with the supercell's settings. Unless it is said below, a deep level stays put while those edges move, so its depth changes by that edge's shift.", "The charges' crossing (+1/−1) lies 2.92 eV above the valence-band top.", "At a charge of +1, it has 6 S at 2.44 to 2.48 Å, where Mg had 6 S at 2.58 to 2.62 Å. At a charge of −1, it has 6 S at 2.31 to 2.50 Å, where Mg had 6 S at 2.58 to 2.62 Å, and one S atom has moved 0.9 Å off its site. At a charge of 0 the defect has the localised electron. 31% of its orbital is on one Ge, with 56% in all on four S nearby. The Ge's 4 bonds to S, of 2.19 to 2.26 Å, lengthen by between 0.10 and 0.16 Å.", "The following capture's numbers are only for information, and aren't settled, since the energy of one of its two charges isn't. At a charge of 0 the defect can capture a hole from the valence-band top, which frees 2.69 eV. The atoms then move, by 2.3 amu^½ Å in mass-weighted distance, and give 0.84 eV to phonons, so the emission peaks at 1.85 eV. Of that relaxation, 0.17 eV is the correction for the cell's size, mostly for the ions' polarisation beyond it. The motion and its forces are only those within the cell. By the forces that set off that motion, the phonons' mean energy is 36 meV, and so the Huang–Rhys factor is 23. That makes the band 0.41 eV wide at half its height in the cold, and 0.53 eV at 300 K. The two states' parabolas cross 1.0 eV up, which is the classical barrier to capture without light. Any error in HSE06's gap passes into these energies.", "At a charge of 0 the electron is loosely trapped. In our tests such ones came out up to 1.1 eV deeper than in HSE06, so that charge's energy and levels aren't settled. That charge may be the lowest in mid-gap, so the energy there isn't settled.", "These numbers aren't settled, and are only for information. The charges that came out stable are +1, 0 and −1. With the Fermi level at the valence-band top, the formation energy came out at 1.18 eV at a charge of 0. A localised carrier's energy is from an orbital of the distorted cell without it, and moves with its band edge from r²SCAN to HSE06. Counted from the valence-band top, the runs put the level (+1/0) at 2.69 eV and the level (0/−1) at 3.15 eV. In mid-gap the formation energy came out at 0.23 eV.", "With the Fermi level less than 1.52 eV above the valence-band top its energy is below zero, so it would form until it had pushed the Fermi level back.", "Only the nearest neighbours are listed, so longer bonds may be left out. HSE06 often makes so wide a gap too narrow, by a few tenths of an eV or, in the widest, by over 2 eV, so levels may lie further from one edge or both than is given, and one just inside the true gap may be missed. The edges' error also passes into the formation energies of charged states, and of those with a shallow or localised carrier."]}, "run_times": {"this_property": ["Our DFT code, r²SCAN single point (28 atoms, 18 k-points): 12 s on 4 vCPUs (AMD EPYC).", "Our DFT code, HSE06 single point with band energies (28 atoms, 18 k-points, bands at 1 k-point): 98 s on 32 vCPUs (AMD EPYC).", "Our DFT code, r²SCAN single point with band energies (28 atoms, 32 k-points, bands at 4 k-points): 22 s on 4 vCPUs (AMD EPYC).", "Our DFT code, r²SCAN DFPT Γ-point phonons, permittivity and Born charges with their ground state (28 atoms, 36 k-points, further k-points of its own for the field's response): 2.9 min on 16 vCPUs (AMD EPYC).", "pydefect, finite-size charge corrections, 17 runs: 2 to 4 s each on 4 vCPUs, summing to 43 s.", "Its runs, timed or not, include those on the perfect crystal, and any on an element, but not those behind its hull of competing phases."]}}